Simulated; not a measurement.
{"formula": "La4Pt2Au3", "space_group": "P-3m1", "property": "Bader charges", "method": {"name": "r²SCAN, with Bader's analysis of the density", "program": "our DFT code", "known_error": "In our tests on over 100 crystals, our DFT code's and VASP's mean charges of an element differed by 0.01 e in the median, and by about 0.3 e at most, in perchlorates, where our DFT code's match a calculation with all the electrons."}, "notes": ["Sites are numbered by element in the order of the structure's list, and are given only where an element's atoms differ by 0.05 e or more.", "A Bader charge is not an oxidation state: in a salt it's usually smaller, and in an alloy it also counts how the atoms share the space.", "Our own script averages the atoms' charges, and gives any maximum of the density on a bond between two like atoms of a non-metal or metalloid to those atoms.", "Electrons between the atoms, as in an electride, count as an atom's unless the density has a maximum there.", "The values leave out spin–orbit coupling."], "values": {"mean_charges_e": {"La": 1.49, "Pt": -1.52, "Au": -0.98}, "charges_of_unlike_sites_e": {"Au1": -1.18, "Au2": -0.88}, "mean_basin_volumes_Å3": {"La": 21.7, "Pt": 28.7, "Au": 26.2}}, "structure": {"cell": {"a": 4.951, "c": 10.48}, "sites": [["La", "2c", 0, 0, 0.3391], ["La", "2d", "1/3", "2/3", 0.117], ["Pt", "2d", "1/3", "2/3", 0.8056], ["Au", "1a", 0, 0, 0], ["Au", "2d", "1/3", "2/3", 0.5065]], "relaxed_in": "r²SCAN", "starting_structure": "a calculated one from the Alexandria database"}, "ground_state": {"method": "r²SCAN", "program": "our DFT code", "energy_above_hull_meV_per_atom": 106, "magnetic_order": "none"}, "run_times": {"this_property": ["Our DFT code, r²SCAN single point with Bader charges (9 atoms, 500 k-points): 46 s on 4 vCPUs (Intel Xeon)."]}}